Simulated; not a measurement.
{"formula": "Sr2Pd6As5", "space_group": "I4/mmm", "property": "orbital make-up of the electronic states", "method": {"name": "r²SCAN, with Löwdin's projections of the states", "program": "our DFT code", "known_error": "In our tests on 61 crystals, our DFT code and VASP agreed within 0.05 eV on a centre and 1 point on a share nine times in ten, but another choice of orbitals often changes a share by 10 to 60% of itself, and typically moves a centre by 0.1 eV, or by 0.3 for an early metal's d and 0.7 for a metal's p."}, "notes": ["Our DFT code projects the states on free atoms' orbitals, made orthogonal by Löwdin's method, and our own script averages over energy, so counts and shares are approximate.", "A shell's centre is the mean energy of the middle 80% of its filled states, over all its element's atoms, and its marks are the means around their 10% and 90% points. Its count includes its share of the bonds, so a formally empty shell has one too.", "Energies are from the Fermi level, and states are counted down to −12 eV, or −17 for As 4s and As 4p. A shell may have gaps between its marks, so its centre is a mean and needn't be a level. Weight in a distant band can pull a mark far out, and the centre too.", "Densities of states are of both spins, and are converged to about 5%, except beside narrow peaks and in dips. Those at the Fermi level are averaged over about 0.1 eV, so beside a steep edge they take in its tail.", "The rest of the states lies in shells that aren't named, such as most elements' outer s, or in no orbital, as between the atoms. Most metals' empty p shells aren't projected on, so their neighbours' counts and shares take in part of that weight.", "The empty d shell of Sr is projected on for the shares, and not for the counts.", "The d shell of Sr is wide enough to take in part of the neighbours' states, so its weight at the Fermi level can be too high."], "values": {"filled_shells": {"Pd 4d": {"electrons_per_atom": 9.3, "centre_eV": -3.2, "lower_mark_eV": -5.1, "upper_mark_eV": -1.3}, "As 4s": {"electrons_per_atom": 1.7, "centre_eV": -11.65, "lower_mark_eV": -12.9, "upper_mark_eV": -5.3}, "As 4p": {"electrons_per_atom": 3.7, "centre_eV": -4.0, "lower_mark_eV": -6.0, "upper_mark_eV": -0.6}}, "states_at_the_fermi_level_per_eV_per_atom": 0.48, "mean_states_per_eV_per_atom_in_ranges_from_the_fermi_level": {"−1.5 to 0 eV": 0.58, "−0.3 to 0 eV": 0.5, "0 to 0.3 eV": 0.41, "0 to 1.5 eV": 0.33}, "shares_at_the_fermi_level_percent": {"Pd 4d": 40, "As 4p": 38, "Sr 4d": 10, "As 4s": 4, "the rest": 7}, "states_at_the_fermi_level_per_eV_per_atom_of_its_element": {"Sr 4d": 0.31, "Pd 4d": 0.42, "As 4s": 0.055, "As 4p": 0.47}}, "structure": {"cell": {"a": 4.345, "c": 26.367}, "sites": [["Sr", "4e", 0, 0, 0.1524], ["Pd", "4d", 0, 0.5, 0.25], ["Pd", "8g", 0, 0.5, 0.0539], ["As", "2a", 0, 0, 0], ["As", "4e", 0, 0, 0.3008], ["As", "4e", 0, 0, 0.3971]], "relaxed_in": "r²SCAN", "starting_structure": "a calculated one, made by putting other elements into a structure from the Materials Project or the Crystallography Open Database and relaxing it with the learned potential PET-OMat"}, "ground_state": {"method": "r²SCAN", "program": "our DFT code", "energy_above_hull_meV_per_atom": 33, "magnetic_order": "none"}, "notes_on_the_results": {"notes": ["Within 1.5 eV of the Fermi level the density of states, per eV and atom and averaged over about 0.1 eV, is highest (0.79) at −0.70 eV. Within 1.5 eV of the Fermi level it is lowest (0.29) at +0.95 eV."]}, "run_times": {"this_property": ["Our DFT code, r²SCAN single point with density of states, 2 runs (13 atoms, 8×8×8 k-mesh, 15×15×15 k-mesh for the density of states): 40 to 48 s each on 16 vCPUs (AMD EPYC).", "Of these, the runs added for the analysis of the shells (methods run: r²SCAN) used 11 vCPU-minutes.", "Of these, the runs added for the analysis of the Fermi level (methods run: r²SCAN) used 13 vCPU-minutes.", "A calculation may also rest on runs that weren't added for it."]}}